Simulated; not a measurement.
{"series": "Selective deposition: a molecule's loss from a layer of AcOH [acetic acid] on bare Ru(0001), by each co-reactant", "what_changes": "the co-reactant", "about": "These values are gathered from the members' own records, and the series may have further members that aren't given here. A pair of members is compared in the methods that have both. The methods disagree on it if two put it in opposite orders, each by more than any stated margin, and it's otherwise too close to tell if one is within that margin. Signs are counted likewise. A percentage is null where the mean size is within the margin. Agreement between methods doesn't show that they're right.", "quantities": [{"quantity": "the energy of the fastest reaction's top, from the reactants, in eV", "methods_and_checks": ["Each member is the first loss from one small, full layer, of a molecule from its better-held half (or of the nearest pairs, for a disulfide). A molecule's going back as it came is left out of the losses by heat. Which sorts were searched depends on what lies near those molecules, such as a proton of the face's, so a difference between members may be their packings' doing. A lower path, or another reaction altogether, may exist. Plane-wave PAW DFT on slabs in the DFT code. Learned potentials proposed the structures, r²SCAN+rVV10 converged them, and any other method is a single point on those. Energies have no zero-point terms. The fastest of the searched reactions is taken for each member, by transition-state theory at 250 °C and 10 Pa, so its sort can change along the series. No rate can exceed the gas's collisions with a site. A star marks what is bound to the surface, and an amorphous face is one small patch, whose sites may not be typical. A product can fall back until its by-product leaves, or until a further step uses it up, which is assumed to take a second. An H atom that splits off an arriving molecule on a metal is assumed not to return. This method's transition states missed our check against measurements: r²SCAN+rVV10 put 18 of 19, mostly of small molecules on silicon and metals, lower against the gas than experiments do, and was off by 0.38 eV on average (76% of their mean size, or 3.7 decades in a rate at 250 °C), and rev-vdW-DF2 by 0.30 eV (59%). A second check judged r²SCAN+rVV10's mean errors by pass marks that we fixed beforehand. Its measurements are mostly of small molecules, and its desorptions mostly of weakly bound ones, near 200 K. The 55 free-energy barriers to desorption from metals were 22% off, mostly too high, which passes, but is no better than guessing one value for all (rev-vdW-DF2 was 30% off, mostly too low, and misses). Without Au and Ag r²SCAN+rVV10's error is 32%, which would miss. The 31 on bare oxides and graphite were 18% off, which passes (rev-vdW-DF2 was 29% off, and misses). The 20 prefactors of desorption were 1.5 decades off, mostly too high, which only just passes, but is no better than guessing one value for all. The 16 free-energy barriers to a first reaction on metals were 26% off, mostly too low, which misses (rev-vdW-DF2 was 26% off, mostly too low, and misses). The 14 free-energy barriers to a layer's decomposition on metals were 51% off, mostly too high, which misses, and is no better than guessing one value for all (rev-vdW-DF2 was 50% off, and misses). The worst was four times too high, in a perfect layer that left its fragments no free site, and 3 more layers gave no value. The 10 chances that a precursor reacts at a collision were 4.2 decades off, too high in 8, which misses, and is no better than guessing one value for all (rev-vdW-DF2 was 4.0 decades off, too high in 8, and misses). About half of those references are our estimates from the dose that saturates a face, whereas the calculation is for its best site. The 12 chances that H₂ or CH₄ reacts at a collision with a metal were 1.6 decades off, too high in 12, which passes (rev-vdW-DF2 was 1.0 decades off, too high in 10, and passes). The 43 full layers' densities were 27% off, which misses. On metals the outcome was right for 42 of 43 molecules that react on heating, and 18 of 27 that leave whole, which misses. Another 5 of its slowest cases hadn't ended. No rate was checked for a precursor of Mo, Ru or Hf, on a native oxide, or for any precursor on a layer. These are calculated steps on ideal slabs, and no forecast of whether or where a film grows, even where the methods agree. A rule that we built on such steps called 22 of 50 published cases of selective deposition rightly (44%), where always saying “no selectivity” gets 25."], "members": [{"member": "H₂O [water]", "note": "C₂H₃O₂* + H₂O → AcOH + OH*. In r²SCAN+rVV10 its products lie 0.95 eV above that top, which can matter more to its rate. Its cell is the wider one. The face has rearranged under the bound molecule, in that 1 of its Ru–O bonds parted. The binding includes that, and no barrier to it was searched for. ", "r²SCAN+rVV10": 0.61, "rev-vdW-DF2": 0.79, "optB88-vdW": 0.77}, {"member": "NH₃ [ammonia]", "note": "C₂H₃O₂* + NH₃ → AcOH + NH₂*. In r²SCAN+rVV10 its products lie 0.47 eV above that top, which can matter more to its rate. Its cell is the wider one. The face has rearranged under the bound molecule, in that 1 of its Ru–O bonds parted. The binding includes that, and no barrier to it was searched for. ", "r²SCAN+rVV10": 0.85, "rev-vdW-DF2": 1.0, "optB88-vdW": 1.03}]}, {"quantity": "the fastest reaction's barrier from the bound molecule, in eV"}, {"quantity": "the fastest reaction's effective free-energy barrier G at 250 °C and 10 Pa, in eV, such that its rate for a site is (kT/h) exp(−G/kT)"}]}